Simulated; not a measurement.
{"formula": "Ba5GeBi2", "space_group": "Pnma", "property": "refractive index and optical absorption", "method": {"name": "r²SCAN+rVV10 by independent particles, moved to HSE06's gap, without excitons, local fields, phonons or spin–orbit coupling", "program": "dft", "known_error": "In our tests on 54 crystals with direct gaps over 1.2 eV, it missed the refractive index measured below the gap by 3% on average, while Abbe numbers were about a quarter too high, and absorption near the edge was often only half the measured."}, "notes": ["If p, d or f levels of Bi form a band edge, spin–orbit coupling mixes them, which can brighten a weak or forbidden transition, though not one that parity forbids, and can shrink the spread between polarisations.", "The onsets share the error of HSE06's gap. In our tests on 56 compounds of Tl, Pb or Bi, HSE06 without spin–orbit coupling missed the measured gap by 0.5 eV on average, and was usually too wide.", "Coordinates of k are in the reciprocal axes of the conventional cell.", "The remaining notes are on the crystal's structure and ground state.", "Without spin–orbit coupling, the gap in r²SCAN+rVV10 of a compound of Pb, Bi or Po can be far wider than the real one, as it is in PbTe and Bi₂Te₃.", "With spin–orbit coupling a gap in r²SCAN+rVV10 is usually too narrow, so it needn't be nearer the real one than the gap without."], "caution": "Some of these results are doubtful; see the notes after them.", "structure": {"cell": {"a": 14.163, "b": 10.52, "c": 8.98}, "sites": [["Ba", "4c", -0.0001, 0.25, 0.0587], ["Ba", "4c", 0.2003, 0.25, 0.6474], ["Ba", "4c", 0.2846, 0.25, 0.1697], ["Ba", "8d", 0.0742, 0.5264, 0.319], ["Ge", "4c", 0.0112, 0.25, 0.4408], ["Bi", "8d", 0.1685, 0.006, 0.9368]], "relaxed_in": "r²SCAN+rVV10", "starting_structure": "a guess, made by putting other elements into another crystal's structure, and relaxing or resizing it with learned potentials"}, "values": {"refractive_index_at_long_wavelengths": 3.64, "electronic_permittivity": 13.2, "refractive_index_at_589_nm": 3.35, "refractive_index_at_589_nm_by_polarisation": {"along a": 3.79, "along b": 3.15, "along c": 3.1}, "birefringence_at_long_wavelengths": 0.183, "birefringence_at_589_nm": 0.689, "abbe_number": null, "onset_of_direct_absorption_at_1_per_μm_eV": 0.87, "onset_above_band_gap_eV": 0.09, "onset_of_direct_absorption_at_10_per_μm_eV": 1.22, "direct_absorption_at_589_nm_per_μm": 42, "efficiency_of_an_ideal_solar_cell_0.5_μm_thick_by_direct_absorption_percent": 23.7}, "ground_state": {"method": "r²SCAN+rVV10", "program": "dft", "energy_above_hull_meV_per_atom": 0, "magnetic_order": "none"}, "notes_on_the_results": {"notes": ["Every transition is moved up by 0.08 eV, which makes the least direct gap 0.81 eV, as in HSE06. The band gap in HSE06 is 0.78 eV, and without phonons nothing is absorbed between the two.", "The transition across r²SCAN+rVV10's least direct gap, at a point near k = (0, 0.04, 0), is weak: its Kane energy 2|p|²/m is 0.20 eV, as a mean over polarisations (0.00 along a, 0.59 along b and 0.00 along c). The first transition at that point whose mean Kane energy is 1 eV or more lies 0.39 eV higher.", "Some polarisation reaches 1 per μm at 0.85 eV, and at 0.95 eV all of them do, a spread of 0.09 eV. By axis, it is first reached at 0.87 eV along a, 0.85 eV along b and 0.95 eV along c.", "Up to 8 eV, the mean ε₂, smoothed by 0.1 eV, has a peak of 14 at 1.5 eV.", "Light of 589 nm lies above the direct gap, so the index there is the real part of a complex one, which we haven't tested and which can change fast with the wavelength. The mean index doesn't rise from 656 nm to 486, where it is 3.65 and 2.64, so it has no Abbe number.", "Sunlight (AM1.5G) offers 55.7 mA/cm² above the band gap of 0.78 eV, of which a film 500 nm thick on a mirror, with no reflection at its front, absorbs 51.7. With only the radiative loss of a perfect absorber with that gap, a film's efficiency would be 23.7%.", "Spin–orbit coupling, which is left out, narrows the least direct gap by 0.28 eV, and may move the onsets by as much. A solar cell's efficiency could be far from this one.", "The remaining notes are on the crystal's structure and ground state.", "The ground state's band edges weren't searched for again with spin–orbit coupling, so its gap with that may be too wide."]}, "run_times": {"this_property": ["HSE06 single point with band energies (32 atoms, 4 k-points, bands at 8 k-points): 58 s on 32 vCPUs (AMD EPYC).", "r²SCAN+rVV10 single point with independent-particle optics (32 atoms, 24 k-points, 12-point k-mesh for the optics, 508 bands, k·p interpolation between the k-points): 2.1 min on 16 vCPUs (AMD EPYC).", "r²SCAN+rVV10 single point with independent-particle optics (32 atoms, 24 k-points, 1 k-point for the optics, 157 empty bands): 91 s on 16 vCPUs (AMD EPYC).", "Together these used 89 vCPU-minutes."]}}